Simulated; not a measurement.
{"formula": "Zn2Sn2As3P", "space_group": "C2", "property": "second-order optical susceptibility", "method": {"name": "r²SCAN perturbation theory to third order, for the electrons at low frequency with the ions held, on the structure from r²SCAN+rVV10", "program": "The DFT code, with our own scripts for the figures over directions", "known_error": "The error of these figures isn't known, since our tests against measurement counted no such run."}, "notes": ["The response has local fields but no excitons, and keeps r²SCAN's own gap, which is about 0.6 eV on its k-mesh, though a mesh can miss the band edges.", "A direction in square brackets is a lattice vector's.", "The values leave out spin–orbit coupling."], "caution": "Some of these results are doubtful; see the notes after them.", "values": {"powder_d_pm_per_V": null, "largest_d_with_pump_and_harmonic_polarised_alike_pm_per_V": null}, "structure": {"cell": {"a": 12.963, "b": 5.793, "c": 5.776, "beta": 116.41}, "sites": [["Zn", "4c", 0.1207, 0, 0.8608], ["Sn", "4c", 0.1243, 0.4877, 0.3778], ["As", "2a", 0, 0.7659, 0], ["As", "4c", 0.25, 0.7416, 0.7769], ["P", "2b", 0, 0.2249, 0.5]], "relaxed_in": "r²SCAN+rVV10", "starting_structure": "a calculated one from the Open Quantum Materials Database"}, "ground_state": {"method": "r²SCAN+rVV10", "program": "dft", "energy_above_hull_meV_per_atom": 2, "magnetic_order": "none"}, "notes_on_the_results": {"notes": ["This run failed a check, so its figures are only in these notes, as calculated, and aren't given as values. In r²SCAN+rVV10 the least direct gap is only 0.57 eV, which is too small for us to rely on a response of third order.", "d = χ⁽²⁾/2 in pm/V, with x along a, y along b and z normal to both: d₁₆ = −150, d₂₃ = +119, d₁₄ = +107, d₂₂ = −32.4, and symmetry gives the rest.", "Kurtz and Perry's root mean square over orientations, as for a powder, is 147 pm/V. With the pump and its harmonic polarised alike, d reaches 223 pm/V, along [1 2 −1].", "The electrons' refractive index at low frequency is 3.516 for light polarised at θ = 14° from z and φ = 0° from x; 3.548 along b; 3.587 at θ = 76° from z and φ = 180° from x (x lies along a, and z is normal to a and b). Miller's ratio, the powder's d over the cube of the mean susceptibility of 11.6, is 0.094 pm/V.", "The k-points, the basis and the real-space grids leave an error of up to about 26% of the largest entry of χ⁽²⁾. That is the program's own bound, whose part from the k-points was 2 to 25 times the true error in our tests.", "The remaining notes are on the crystal's structure and ground state.", "At its size, the gap in r²SCAN+rVV10 is typically 20 to 40% too narrow, by our tests, and can be under half the real one."]}, "run_times": {"this_property": ["r²SCAN DFPT Raman tensors and χ⁽²⁾ with their ground state, 2 runs (8 atoms, 12×12×12 non-uniform k-mesh for the field's response in a reduced basis): 1.9 h (6×6×6 k-mesh) and 2.1 h (4×4×4 k-mesh) on 16 vCPUs (AMD EPYC)."]}}